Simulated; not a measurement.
{"formula": "Y4UP5", "space_group": "Immm", "property": "orbital make-up of the electronic states", "method": {"name": "r²SCAN, with Löwdin's projections of the states", "program": "our DFT code", "known_error": "In our tests on 61 crystals, our DFT code and VASP agreed within 0.05 eV on a centre and 1 point on a share nine times in ten, but another choice of orbitals often changes a share by 10 to 60% of itself, and typically moves a centre by 0.1 eV, or by 0.3 for an early metal's d and 0.7 for a metal's p."}, "notes": ["Our DFT code projects the states on free atoms' orbitals, made orthogonal by Löwdin's method, and our own script averages over energy, so counts and shares are approximate.", "A shell's centre is the mean energy of the middle 80% of its filled states, over all its element's atoms, and its marks are the means around their 10% and 90% points. Its count includes its share of the bonds, so a formally empty shell has one too.", "Energies are from the Fermi level, and states are counted down to −12 eV, or −17 for Y 4d, U 6d and P 3p. A shell may have gaps between its marks, so its centre is a mean and needn't be a level. Weight in a distant band can pull a mark far out, and the centre too.", "In reality the 5f states of U are much changed by spin–orbit coupling and by correlation, which are left out, so their figures are only a rough guide.", "Densities of states are of both spins, and are converged to about 5%, except beside narrow peaks and in dips. Those at the Fermi level are averaged over about 0.1 eV, so beside a steep edge they take in its tail.", "The rest of the states lies in shells that aren't named, such as most elements' outer s, or in no orbital, as between the atoms. Most metals' empty p shells aren't projected on, so their neighbours' counts and shares take in part of that weight.", "The d shells of Y and U are wide enough to take in part of the neighbours' states, so their weight in the filled states and at the Fermi level can be too high.", "The remaining notes are on the crystal's structure and ground state.", "A partly filled 5f shell has several states in r²SCAN, and a calculation can end in one that is up to 0.1 eV per atom above the lowest, with another gap and another ranking of the magnetic orders. In our tests, r²SCAN's volumes for metals with moments on uranium ran from 4% too small to 7% too large.", "DFT can miss strong correlation in the 5f bands of uranium, so the real states at the Fermi level may be quite different.", "r²SCAN can give a metal moments that are too large, or that the real one lacks, and can choose the wrong order."], "caution": "The crystal's structure or ground state is in some doubt; see the notes after the results.", "structure": {"cell": {"a": 4.005, "b": 5.678, "c": 20.128}, "sites": [["Y", "4i", 0, 0, 0.2014], ["Y", "4i", 0, 0, 0.399], ["U", "2a", 0, 0, 0], ["P", "2d", 0.5, 0, 0.5], ["P", "4j", 0.5, 0, 0.0989], ["P", "4j", 0.5, 0, 0.2999]], "relaxed_in": "r²SCAN", "starting_structure": "a calculated one from the Alexandria database"}, "values": {"filled_shells": {"Y 4d": {"electrons_per_atom": 2.0, "centre_eV": null, "lower_mark_eV": null, "upper_mark_eV": -1.3}, "U 6d": {"electrons_per_atom": 2.6, "centre_eV": null, "lower_mark_eV": null, "upper_mark_eV": -1.2}, "U 5f": {"electrons_per_atom": 2.9, "centre_eV": -0.79, "lower_mark_eV": -2.5, "upper_mark_eV": -0.2}, "P 3p": {"electrons_per_atom": 3.9, "centre_eV": -2.68, "lower_mark_eV": -4.0, "upper_mark_eV": -1.7}}, "states_at_the_fermi_level_per_eV_per_atom": 0.18, "mean_states_per_eV_per_atom_in_ranges_from_the_fermi_level": {"−1.5 to 0 eV": 0.3, "−0.3 to 0 eV": 0.24, "0 to 0.3 eV": 0.22, "0 to 1.5 eV": 0.58}, "shares_at_the_fermi_level_percent": {"U 5f": 43, "Y 4d": 35, "P 3p": 12, "U 6d": 8, "the rest": 2}, "states_at_the_fermi_level_per_eV_per_atom_of_its_element": {"Y 4d": 0.15, "U 6d": 0.15, "U 5f": 0.77, "P 3p": 0.042}}, "ground_state": {"method": "r²SCAN", "program": "our DFT code", "energy_above_hull_meV_per_atom": 2, "magnetic_order": "antiferromagnetic"}, "notes_on_the_results": {"notes": ["Part of Y 4d lies far down, among the s bands, which pull its lower mark down to −9.1 eV, and can pull its centre too, which comes out at −3.16 eV, so neither is given as a value.", "Part of U 6d lies far down, among the s bands, which pull its lower mark down to −10.2 eV, and can pull its centre too, which comes out at −3.73 eV, so neither is given as a value.", "Within 1.5 eV of the Fermi level the density of states, per eV and atom and averaged over about 0.1 eV, is highest (1.09) at the upper end of that range. Within 1.5 eV of the Fermi level it is lowest (0.045) at −0.85 eV.", "The remaining notes are on the crystal's structure and ground state.", "The ground state's moments on uranium are the spins alone, without the orbital moments that spin–orbit coupling brings. The real moments on uranium, and their order, may be quite different, and in many such metals they vanish."]}, "run_times": {"this_property": ["Our DFT code, r²SCAN single point with density of states (20 atoms, 162 k-points, 768-point k-mesh for the density of states, spin-polarised): 3.7 min on 16 vCPUs (Intel Xeon)."]}}